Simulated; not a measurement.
{"formula": "BiSnBS4", "space_group": "P2_1", "property": "refractive index and optical absorption", "method": {"name": "r²SCAN+rVV10 by independent particles, moved to HSE06's gap, without excitons, local fields, phonons or spin–orbit coupling", "program": "dft", "known_error": "In our tests on 54 crystals with direct gaps over 1.2 eV, it missed the refractive index measured below the gap by 3% on average, while Abbe numbers were about a quarter too high, and absorption near the edge was often only half the measured."}, "notes": ["Local fields would lower the index and the absorption most for light polarised perpendicular to its chains. If p, d or f levels of Bi form a band edge, spin–orbit coupling mixes them, which can brighten a weak or forbidden transition, though not one that parity forbids, and can shrink the spread between polarisations.", "The onsets share the error of HSE06's gap. In our tests on 56 compounds of Tl, Pb or Bi, HSE06 without spin–orbit coupling missed the measured gap by 0.5 eV on average, and was usually too wide.", "Coordinates of k are in the reciprocal axes of the conventional cell.", "The remaining notes are on the crystal's structure and ground state.", "Without spin–orbit coupling, the gap in r²SCAN+rVV10 of a compound of Pb, Bi or Po can be far wider than the real one, as it is in PbTe and Bi₂Te₃.", "With spin–orbit coupling a gap in r²SCAN+rVV10 is usually too narrow, so it needn't be nearer the real one than the gap without."], "caution": "Some of these results are doubtful; see the notes after them.", "values": {"refractive_index_at_long_wavelengths": 2.83, "electronic_permittivity": 8.02, "refractive_index_at_589_nm": 3.16, "refractive_index_at_589_nm_by_polarisation": {"nearly perpendicular to the ab plane": 2.99, "at 10° from a": 3.09, "along b": 3.39}, "birefringence_at_long_wavelengths": 0.279, "birefringence_at_589_nm": 0.398, "abbe_number": null, "onset_of_direct_absorption_at_1_per_μm_eV": 2.54, "onset_above_band_gap_eV": 0.49, "onset_of_direct_absorption_at_10_per_μm_eV": 2.91, "direct_absorption_at_589_nm_per_μm": 0, "efficiency_of_an_ideal_solar_cell_0.5_μm_thick_by_direct_absorption_percent": 10.3}, "structure": {"cell": {"a": 5.979, "b": 6.267, "c": 9.124, "beta": 107.63}, "sites": [["Bi", "2a", 0.1919, 0, 0.355], ["Sn", "2a", 0.2301, 0.0724, 0.9426], ["B", "2a", 0.3468, 0.4963, 0.3032], ["S", "2a", 0.0651, 0.4929, 0.3398], ["S", "2a", 0.0967, 0.4801, 0.9218], ["S", "2a", 0.4931, 0.251, 0.2826], ["S", "2a", 0.5035, 0.7403, 0.2988]], "relaxed_in": "r²SCAN+rVV10", "starting_structure": "a guess, made by putting other elements into another crystal's structure, and relaxing or resizing it with learned potentials"}, "ground_state": {"method": "r²SCAN+rVV10", "program": "dft", "energy_above_hull_meV_per_atom": 0, "magnetic_order": "none"}, "notes_on_the_results": {"notes": ["Every transition is moved up by 0.40 eV, which makes the least direct gap 2.22 eV, as in HSE06. The band gap in HSE06 is 2.05 eV, and without phonons nothing is absorbed between the two.", "The transition across r²SCAN+rVV10's least direct gap, at a point near k = (0.45, 0, −0.4), is weak: its Kane energy 2|p|²/m is 0.02 eV, as a mean over polarisations. The first transition at that point whose mean Kane energy is 1 eV or more lies 1.12 eV higher.", "Direct absorption that is under 1 per μm, but can still matter in a thick piece, begins at the least direct gap of 2.22 eV.", "Some polarisation reaches 1 per μm at 2.50 eV, and at 2.63 eV all of them do, a spread of 0.14 eV. The first polarisation lies along a and the last along b, 90° apart.", "Up to 9 eV, the mean ε₂, smoothed, has peaks of 12 at 3.7 eV and 13 at 4.5 eV.", "The mean index rises by 0.4252 from 656 to 486 nm, for an Abbe number of 5.1, which doesn't count, since the crystal absorbs at or near those wavelengths.", "Sunlight (AM1.5G) offers 13.5 mA/cm² above the band gap of 2.05 eV, of which a film 500 nm thick on a mirror, with no reflection at its front, absorbs 6.4 by direct transitions. With only the radiative loss of a perfect absorber with that gap, a film's efficiency would be 10.3%.", "Spin–orbit coupling, which is left out, narrows the least direct gap by 0.33 eV, and may move the onsets by as much. The absorption at 589 nm could then be much stronger. A solar cell's efficiency could be far from this one."]}, "run_times": {"this_property": ["HSE06 single point with band energies (14 atoms, 30 k-points, bands at 10 k-points): 37 s on 16 vCPUs (AMD EPYC).", "r²SCAN+rVV10 single point with independent-particle optics, 2 runs (14 atoms, 60 k-points): 43 s (1 k-point for the optics, 24 empty bands) and 7.8 min (61 empty bands) on 4 vCPUs (AMD EPYC).", "Together these used 44 vCPU-minutes."]}}